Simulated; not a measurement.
{"formula": "Li2AsHS4", "space_group": "Pmn2_1", "property": "band gap", "method": {"name": "HSE06, without phonons or spin–orbit coupling, but for the values that name the coupling", "program": "dft", "known_error": "In our tests on 150 semiconductors to which it gave 1 to 4 eV, HSE06 missed the measured gap by 0.3 eV on average, and was up to about 1 eV too narrow in ionic ones."}, "notes": ["HSE06's band edges were sought on its k-mesh, at points where the ground state's bands lie at or near their edges, and where its own levels pointed to a narrower gap. So a place that symmetry doesn't fix is usually taken from those bands, and is only rough.", "Coordinates of k are in the reciprocal axes of the conventional cell."], "values": {"band_gap_eV": 2.82, "gap_type": "indirect", "valence_top_at": "zone-boundary point k = (0, 0.5, 0)", "conduction_bottom_at": "near k = (0, 0, 0.37)", "least_direct_gap_eV": 3.06, "least_direct_gap_at": "near k = (0, 0, 0.33)", "band_gap_with_spin_orbit_eV": 2.82}, "structure": {"cell": {"a": 8.358, "b": 6.437, "c": 6.272}, "sites": [["Li", "4b", 0.2386, 0.1907, 0], ["As", "2a", 0, 0.6778, 0.0296], ["H", "2a", 0, 0.4862, 0.6253], ["S", "2a", 0, 0.3608, 0.1256], ["S", "2a", 0, 0.6935, 0.6568], ["S", "4b", 0.2199, 0.8266, 0.1134]], "relaxed_in": "r²SCAN", "starting_structure": "a calculated one from the Alexandria database"}, "ground_state": {"method": "r²SCAN", "program": "dft", "energy_above_hull_meV_per_atom": 52, "band_gap_eV": 2.03, "magnetic_order": "none"}, "notes_on_the_results": {"notes": ["Spin–orbit coupling doesn't change the gap in r²SCAN on this structure, and so is taken not to change HSE06's."]}, "run_times": {"this_property": ["HSE06 single point with band energies (16 atoms, 36 k-points, bands at 9 k-points): 18 s on 16 vCPUs (Intel Xeon).", "r²SCAN+SOC single point with band energies (16 atoms, 36 k-points, with a search for the band edges over many further k-points): 43 s on 16 vCPUs (Intel Xeon).", "Together these used 16 vCPU-minutes.", "Of these, the runs added for a study of the band edges with spin–orbit coupling (methods run: r²SCAN+SOC) used 11 vCPU-minutes.", "A calculation may also rest on runs that weren't added for it."]}}